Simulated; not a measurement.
{"series": "Ru(C2H5)F4*, on the clean faces of conductors", "what_changes": "the face", "about": "These values are gathered from the members' own records, and the series may have further members that aren't given here. A pair of members is compared in the methods that have both. The methods disagree on it if two put it in opposite orders, each by more than any stated margin, and it's otherwise too close to tell if one is within that margin. Signs are counted likewise. A percentage is null where the mean size is within the margin. Agreement between methods doesn't show that they're right.", "quantities": [{"quantity": "the energy of Ru(solid) + 2 CH4(g) + 4 HF(g) → Ru(C2H5)F4* + 3.5 H2(g), in eV", "methods_and_checks": ["Plane-wave PAW DFT. rev-vdW-DF2 made the structures and vibrations, from starts that learned potentials proposed, and r²SCAN+rVV10, optB88-vdW and RPBE are single points on those structures. optB88-vdW is close kin to rev-vdW-DF2, so their agreement shows little, and RPBE has no dispersion, so it binds large fragments too weakly. A star marks what is adsorbed. Each fragment is alone in its cell on a clean face, where a film that grows is crowded and rough. Energies are electronic, with no zero-point energy unless they say so. Against 9 binding energies of H, O and small molecules on Ru, Rh and Ir, derived from measurements, the mean absolute error was 0.33 eV (29% of the mean size) in rev-vdW-DF2, 0.49 (43%) in r²SCAN+rVV10, 0.33 (29%) in optB88-vdW and 0.29 (25%) in RPBE. In rev-vdW-DF2, all of them were too strong. RPBE's error is mostly that of NH₃ and two alkanes, which it binds too weakly or not at all. In rev-vdW-DF2, 7 differences between them of over 0.2 eV (0.61 on average) were 25% off, and 100% had the right sign. So rev-vdW-DF2 missed our pass mark (0.2 eV and 25%, with differences under 50% off and 85% right in sign). Trends between faces are barely tested. No measured case had a halogen, a precursor or a large ligand, or was on Mo or a compound. In all 26 whole reactions that were checked against tabulated enthalpies (of metal halides, carbonyls and RuO₄), all four methods put the way from the gaseous precursor to the film too far uphill, by a mean 1.6 to 1.9 eV a molecule (47% to 57% of the mean size). Their spread doesn't show this error, and how it's shared among the steps is unknown."], "members": [{"member": "Ru(0001)", "rev-vdW-DF2": 0.83, "r²SCAN+rVV10": 0.17, "optB88-vdW": 0.48, "RPBE": 2.79}, {"member": "RuAl(100)", "rev-vdW-DF2": -3.35, "r²SCAN+rVV10": -3.82, "optB88-vdW": -3.99, "RPBE": -2.13}, {"member": "RuAl(110)", "note": "In DFT 1 of its 5 starts didn't stay whole, and the lowest of those became Ru(C2H5)F3* + F*, so this minimum may be a high and short-lived one, whose energy is no guide to how strongly the face binds it.", "rev-vdW-DF2": 0.03, "r²SCAN+rVV10": -0.35, "optB88-vdW": -0.59, "RPBE": 1.76}], "agreement": {"margin": 0.05, "all methods but RPBE": {"on_each_member's_sign": {"agree": 2, "disagree": 0, "too_close_to_tell": 1}, "on_each_pair's_order": {"agree": 3, "disagree": 0}}, "all methods": {"on_each_member's_sign": {"agree": 2, "disagree": 1}, "on_each_pair's_order": {"agree": 3, "disagree": 0}}, "r²SCAN+rVV10 against rev-vdW-DF2": {"on_each_member's_sign": {"agree": 2, "disagree": 0, "too_close_to_tell": 1}, "on_each_pair's_order": {"agree": 3, "disagree": 0}, "mean_difference": -0.503, "mean_absolute_difference_as_percent_of_the_mean_size": 35.9, "mean_absolute_difference_in_changes_between_members_as_percent_of_their_mean_size": 6.7}, "optB88-vdW against rev-vdW-DF2": {"on_each_member's_sign": {"agree": 2, "disagree": 0, "too_close_to_tell": 1}, "on_each_pair's_order": {"agree": 3, "disagree": 0}, "mean_difference": -0.537, "mean_absolute_difference_as_percent_of_the_mean_size": 38.2, "mean_absolute_difference_in_changes_between_members_as_percent_of_their_mean_size": 6.9}, "RPBE against rev-vdW-DF2": {"on_each_member's_sign": {"agree": 2, "disagree": 0, "too_close_to_tell": 1}, "on_each_pair's_order": {"agree": 3, "disagree": 0}, "mean_difference": 1.64, "mean_absolute_difference_as_percent_of_the_mean_size": 116.6, "mean_absolute_difference_in_changes_between_members_as_percent_of_their_mean_size": 17.7}}}]}